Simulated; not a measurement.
{"material": "amorphous As₂₄Ge₁₃Te₆₃", "family": "selector and phase-change alloys", "design": {"base": "Te", "second": "As", "second_percent": 24, "third": "Ge", "third_percent": 13, "fourth": null, "fourth_percent": 0}, "nominal_atomic_percent": {"As": 24.0, "Ge": 13.0, "Te": 63.0}, "method": "One cell of this glass, which learned potentials quenched from the melt and DFT then relaxed. One cell's values scatter about the glass's. The melts were cooled under a load, which was chosen to bring six trial glasses near their measured densities. So fast a quench leaves more disorder than a real glass has, and the composition may really crystallise or unmix. VASP then calculated the cells in r²SCAN+rVV10 at one k-point, without spin. A cell counts as relaxed if no force is over 0.15 eV/Å. A learned potential proposes how the ions follow a strain or a field, and directions in which it slides are pinned. That can leave one cell's modulus a fifth too high. The moduli are Voigt's averages, an upper bound. Neighbours are counted within 0.4 Å of the sum of their covalent radii but not across four-membered rings, and their means are over the atoms. The mean bond length averages each kind of bond's median. The formation energy is from the elements' crystals and molecules, whose runs had their own cutoff and k-meshes, with no correction. The electrons' responses are plain r²SCAN's. The spectrum is of independent electrons on a finer mesh, with the empty bands raised by HSE06's shift. Tauc's line is fitted where α is 100,000 to 400,000 per cm. The index is at 1550 nm, from that spectrum alone. The index leaves out the defects' absorption, below the Tauc gap or under 0.25 eV in r²SCAN. A nearly gapless cell's index can be a fifth from the others'.", "check_against_measurements": {"summary": "Against measurements on chalcogenide films and glasses, this method's mean error, and its root-mean-square error in a change, were: density 3% low and 4% (32 cases, and 1 with no value); Young's modulus 14% low and 20% (32 cases); index 7% high and 11% (18 cases); dielectric constant κ 4% high and 24% (8 cases, and 2 with no value); Tauc gap 22% low and 29% (27 cases). Over amorphous materials of all sorts, they were 1% high and 2% for 50 bond lengths, and 1% high and 13% for 53 coordination numbers. Between like materials the Tauc gap did no better than predicting no change. There were too few cases to judge dielectric constant κ. No formation energy or thermal conductivity was compared.", "properties": {"density": {"bar": "met", "least_change_taken_as_resolved": "10%"}, "Young's modulus": {"bar": "missed, with an error in a change of 20%, against a bar of 13% and 44% for predicting no change", "least_change_taken_as_resolved": "22%"}, "refractive index": {"bar": "missed, with an error in a change of 11%, against a bar of 3.5% and 22% for predicting no change", "least_change_taken_as_resolved": "13%"}, "mean bond length": {"bar": "missed, with an error in a change of 2.7% among films, against a bar of 2% and 22% for predicting no change", "least_change_taken_as_resolved": "4%"}, "mean coordination number": {"bar": "missed, with an error in a change of 13% (15% among films), against a bar of 10% and 69% for predicting no change", "least_change_taken_as_resolved": "17%"}}, "failed": {"Tauc gap, between like materials": "an error in a change of 29%, against a bar of 9% and 24% for predicting no change"}}, "atoms_in_the_cell": {"As": 24, "Ge": 13, "Te": 63}, "density_g_per_cm3": 5.289, "youngs_modulus_gpa": 18.665, "mean_coordination": 2.56, "mean_bond_length_angstrom": 2.652, "formation_energy_ev_per_atom": 0.09, "static_dielectric_constant": 20.365, "refractive_index": 4.13, "tauc_gap_ev": 0.672, "bulk_modulus_gpa": 15.276, "shear_modulus_gpa": 7.199, "electronic_dielectric_constant": 13.662, "hse06_gap_between_levels_at_gamma_ev": 0.972, "failures": [], "structure_from_the_learned_potential": {"cubic_cell_side_angstrom": 14.841, "positions_angstrom": {"As": [[9.282, 2.537, 9.967], [9.752, 4.862, 13.888], [3.489, 1.687, 7.786], [7.944, 13.954, 10.952], [14.488, 13.366, 7.226], [14.622, 2.237, 0.823], [2.792, 1.813, 13.432], [3.167, 0.603, 5.555], [1.948, 5.91, 12.23], [5.464, 10.659, 12.404], [3.451, 0.317, 0.437], [12.276, 10.03, 1.656], [7.169, 8.961, 6.931], [0.36, 1.6, 13.346], [7.921, 3.258, 13.425], [8.624, 11.744, 13.424], [1.785, 3.437, 7.311], [14.807, 14.013, 12.975], [8.159, 13.083, 3.748], [12.161, 11.43, 14.349], [12.832, 11.499, 7.633], [7.105, 4.173, 11.256], [8.985, 5.848, 8.308], [12.51, 3.777, 7.025]], "Ge": [[5.951, 14.062, 3.173], [9.751, 8.248, 0.401], [4.568, 11.075, 5.154], [3.84, 6.31, 2.685], [0.972, 8.682, 3.622], [14.554, 8.918, 10.511], [9.923, 13.527, 9.487], [13.226, 11.001, 5.241], [0.929, 8.681, 14.072], [5.196, 7.494, 6.375], [5.263, 7.11, 10.059], [5.87, 10.523, 8.42], [14.489, 3.908, 9.818]], "Te": [[12.875, 3.545, 11.835], [10.842, 4.658, 10.236], [9.569, 9.86, 2.356], [8.056, 6.301, 0.44], [14.457, 6.44, 13.48], [3.908, 9.356, 9.732], [12.971, 3.589, 4.417], [2.124, 0.407, 9.688], [7.398, 11.273, 10.475], [2.071, 3.717, 10.723], [9.386, 11.966, 7.436], [2.089, 2.895, 4.769], [2.358, 4.021, 14.822], [8.913, 0.632, 2.739], [13.981, 5.78, 8.071], [6.871, 10.105, 4.532], [7.37, 4.174, 7.041], [3.858, 12.461, 3.044], [12.311, 7.77, 11.111], [1.266, 6.059, 3.033], [6.598, 0.488, 9.167], [14.143, 1.077, 4.611], [6.559, 11.04, 14.804], [0.676, 12.275, 5.008], [14.362, 2.006, 7.983], [7.774, 7.752, 9.795], [6.796, 0.322, 0.943], [0.452, 10.089, 1.338], [11.661, 14.662, 5.243], [8.26, 14.162, 6.121], [10.222, 13.025, 0.187], [9.6, 1.494, 12.381], [1.452, 0.555, 2.098], [3.55, 8.307, 14.048], [4.306, 8.72, 1.804], [5.453, 2.108, 11.088], [10.51, 7.162, 6.505], [5.671, 5.808, 4.436], [1.492, 7.148, 9.906], [1.294, 12.567, 9.101], [0.554, 10.578, 12.298], [3.092, 8.953, 5.759], [12.179, 1.203, 0.678], [2.787, 12.85, 14.177], [4.46, 5.631, 8.096], [4.83, 4.369, 1.168], [14.826, 9.856, 8.115], [9.887, 9.511, 12.954], [5.557, 1.307, 4.734], [4.82, 12.585, 7.235], [12.751, 14.831, 11.456], [10.845, 0.962, 8.521], [10.88, 8.953, 9.052], [5.217, 5.739, 12.31], [9.504, 3.379, 5.448], [9.777, 5.765, 4.121], [11.573, 12.363, 3.72], [4.313, 12.991, 11.884], [13.845, 13.298, 0.516], [10.797, 3.693, 1.211], [13.282, 8.484, 4.651], [12.199, 7.501, 0.86], [11.725, 12.276, 10.905]]}}, "structure_relaxed_by_dft": {"cubic_cell_side_angstrom": 15.015, "positions_angstrom": {"As": [[9.412, 2.581, 10.053], [9.903, 4.79, 14.061], [3.515, 1.85, 7.79], [8.044, 14.075, 11.127], [14.936, 13.631, 7.136], [14.75, 2.249, 0.829], [2.782, 1.883, 13.657], [3.161, 0.65, 5.617], [1.945, 6.137, 12.161], [5.463, 10.877, 12.506], [3.509, 0.493, 0.562], [12.288, 10.178, 1.681], [7.322, 8.999, 7.073], [0.317, 1.621, 13.537], [8.014, 3.261, 13.556], [8.757, 11.872, 13.543], [1.749, 3.549, 7.3], [0.021, 14.16, 13.178], [8.357, 13.258, 3.889], [12.29, 11.626, 14.576], [13.207, 11.867, 7.69], [7.159, 4.171, 11.379], [8.967, 5.789, 8.392], [12.577, 3.779, 7.152]], "Ge": [[6.1, 14.182, 3.381], [9.86, 8.315, 0.277], [4.775, 11.18, 5.217], [3.732, 6.429, 2.846], [0.8, 8.709, 3.733], [14.739, 9.146, 10.558], [10.071, 13.651, 9.679], [13.504, 11.133, 5.327], [0.96, 8.81, 14.202], [5.323, 7.551, 6.398], [5.336, 7.116, 10.161], [5.996, 10.57, 8.56], [14.598, 3.991, 9.891]], "Te": [[12.999, 3.719, 11.915], [10.935, 4.756, 10.294], [9.573, 9.939, 2.211], [8.223, 6.324, 0.339], [14.617, 6.655, 13.43], [4.003, 9.384, 9.781], [12.909, 3.52, 4.506], [2.234, 0.619, 9.762], [7.469, 11.369, 10.657], [2.0, 3.824, 10.878], [9.475, 11.999, 7.702], [2.124, 2.969, 4.792], [2.309, 4.223, 14.853], [9.079, 0.606, 2.806], [14.079, 5.813, 8.066], [7.152, 10.246, 4.763], [7.231, 4.179, 7.167], [4.058, 12.538, 3.109], [12.409, 8.075, 10.946], [1.165, 6.068, 3.305], [6.746, 0.483, 9.313], [14.261, 1.112, 4.693], [6.709, 10.923, 14.839], [0.86, 12.238, 5.031], [14.494, 2.069, 8.016], [7.875, 7.68, 9.943], [6.918, 0.184, 1.095], [0.307, 10.056, 1.355], [11.824, 14.8, 5.342], [8.558, 14.277, 6.273], [10.282, 13.165, 0.215], [9.722, 1.524, 12.448], [1.431, 0.596, 2.136], [3.587, 8.392, 14.298], [3.996, 8.897, 1.94], [5.52, 2.091, 11.199], [10.446, 7.146, 6.597], [5.684, 5.795, 4.488], [1.393, 7.279, 9.816], [1.388, 12.963, 9.204], [0.629, 10.724, 12.405], [3.287, 9.017, 5.547], [12.368, 1.081, 0.709], [2.899, 13.18, 14.442], [4.461, 5.733, 8.147], [4.678, 4.561, 1.212], [0.173, 10.22, 8.23], [10.112, 9.692, 13.059], [5.607, 1.253, 4.937], [4.898, 12.608, 7.38], [12.947, 14.975, 11.721], [10.971, 0.908, 8.686], [11.115, 9.316, 8.826], [5.257, 5.715, 12.397], [9.448, 3.209, 5.798], [9.845, 5.491, 4.316], [11.934, 12.539, 3.753], [4.433, 13.288, 12.161], [14.056, 13.441, 0.565], [10.753, 3.472, 1.197], [13.343, 8.576, 4.835], [12.362, 7.703, 0.766], [11.949, 12.45, 11.04]]}}, "run_times": ["melt and quench on a learned NEP in LAMMPS, and an anneal on PET-MAD-S 1.6, 6 runs (100 atoms): 1,277 to 1,502 s each on 4 vCPUs (AMD EPYC).", "r²SCAN+rVV10 relaxation in VASP, 6 runs (100 atoms): 894 to 2,754 s each on 16 vCPUs (AMD EPYC).", "r²SCAN response to a field in VASP, 3 runs (100 atoms): 2,431 to 4,236 s each on 16 vCPUs (AMD EPYC).", "r²SCAN+rVV10 force constants in VASP, 3 runs (100 atoms): 690 to 1,059 s each on 16 vCPUs (AMD EPYC).", "r²SCAN+rVV10 elastic constants in VASP, 6 runs (100 atoms): 915 to 3,003 s each on 16 vCPUs (AMD EPYC).", "HSE06 levels in VASP, 4 runs (100 atoms): 250 to 319 s each on 16 vCPUs (AMD EPYC).", "r²SCAN optical spectrum in VASP, 4 runs (100 atoms): 529 to 2,343 s each on 16 vCPUs (AMD EPYC).", "r²SCAN response to a field in VASP, with no result: 110 s on 16 vCPUs (AMD EPYC)."]}